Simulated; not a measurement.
{"formula": "Ti5Rh4Ir", "space_group": "P4/mmm", "property": "Bader charges", "method": {"name": "r²SCAN, with Bader's analysis of the density", "program": "our DFT code", "known_error": "In our tests on over 100 crystals, our DFT code's and VASP's mean charges of an element differed by 0.01 e in the median, and by about 0.3 e at most, in perchlorates, where our DFT code's match a calculation with all the electrons."}, "notes": ["Sites are numbered by element in the order of the structure's list, and are given only where an element's atoms differ by 0.05 e or more.", "A Bader charge is not an oxidation state: in a salt it's usually smaller, and in an alloy it also counts how the atoms share the space.", "Our own script averages the atoms' charges, and gives any maximum of the density on a bond between two like atoms of a non-metal or metalloid to those atoms.", "Electrons between the atoms, as in an electride, count as an atom's unless the density has a maximum there.", "The values leave out spin–orbit coupling."], "caution": "The crystal's structure or ground state is in some doubt; see the notes after the results.", "values": {"mean_charges_e": {"Ti": 1.45, "Rh": -1.41, "Ir": -1.59}, "charges_of_unlike_sites_e": {"Ti1": 1.46, "Ti2": 1.39, "Ti3": 1.5}, "mean_basin_volumes_Å3": {"Ti": 9.5, "Rh": 19.8, "Ir": 21.0}}, "structure": {"cell": {"a": 2.941, "c": 17.082}, "sites": [["Ti", "1a", 0, 0, 0], ["Ti", "2g", 0, 0, 0.1995], ["Ti", "2g", 0, 0, 0.3995], ["Rh", "2h", 0.5, 0.5, 0.095], ["Rh", "2h", 0.5, 0.5, 0.3028], ["Ir", "1d", 0.5, 0.5, 0.5]], "relaxed_in": "r²SCAN", "starting_structure": "a calculated one from the Alexandria database"}, "ground_state": {"method": "r²SCAN", "program": "our DFT code", "energy_above_hull_meV_per_atom": 24, "magnetic_order": "ferromagnetic", "kind_of_order_is_decided_in_this_method": false}, "notes_on_the_results": {"notes": ["The remaining notes are on the crystal's structure and ground state.", "The magnetic order is undecided, since the lowest states are too close to rank with confidence. DFT often gives a metal weak moments that the real one lacks, so this one's may not be real."]}, "run_times": {"this_property": ["Our DFT code, r²SCAN single point with Bader charges (10 atoms, 576 k-points, spin-polarised): 2.2 min on 4 vCPUs (AMD EPYC)."]}}